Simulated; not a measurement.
{"formula": "CsMgFe2I8", "space_group": "P1", "property": "Mössbauer parameters", "of": {"nucleus": "57Fe"}, "method": {"name": "r²SCAN+rVV10", "program": "dft", "known_error": ""}, "notes": ["The parameters are for atoms at rest. Velocities are for the γ ray of 14.41 keV. They are calculated without the U, on the structure and in the magnetic order that r²SCAN+U+rVV10 gave. The splitting has the sign of eQVzz, for the excited level's tabulated quadrupole moment Q of +160 mb (Stone, IAEA, INDC(NDS)-0833, 2021). A site's number counts its element's sites in the structure's order.", "The isomer shift is against α-iron, at room temperature, from the density at the nucleus by a straight line that is fitted to the measured shifts of 37 sites. A negative field opposes the moment. The field isn't given as a value for a crystal with a gap, or with O, S, F, Cl or Br, since in high-spin iron(III) salts the functional gives only about 55% of the measured one, and in high-spin iron(II) salts the orbital and dipolar parts, which are left out, can cancel most of it.", "Spin–orbit coupling is left out, which can move the gradients at and beside I. In our tests it moved some heavy elements' by next to nothing, and Bi's in Bi₂Se₃ by over half.", "The gradients are those of the magnetic state, whose order, uneven filling of the orbitals or slight distortion can give a site a gradient or an asymmetry that the structure's symmetry forbids.", "The remaining notes are on the crystal's structure and ground state.", "In our tests on five chlorides and bromides, the gap in r²SCAN with a U was up to 1.5 eV too narrow.", "With spin–orbit coupling a gap in r²SCAN+U+rVV10 is usually too narrow, so it needn't be nearer the real one than the gap without.", "r²SCAN+U+rVV10 can choose the wrong magnetic order, or give one to a crystal that really has none.", "With a U, an order of the d orbitals can distort a crystal far more than it really does."], "caution": "Some of these results are doubtful; see the notes after them.", "values": {"sites": {"Fe1": {"isomer_shift_mm_per_s": 0.39, "quadrupole_splitting_mm_per_s": 0.47, "Vzz_1e21_V_per_m2": 2.65, "asymmetry": 0.63, "Vzz_axis": "at 57° to its shortest bond (to I)", "contact_hyperfine_field_T": null, "spin_moment_in_atomic_sphere_μB": 3.66}, "Fe2": {"isomer_shift_mm_per_s": 0.63, "quadrupole_splitting_mm_per_s": 2.3, "Vzz_1e21_V_per_m2": 13.8, "asymmetry": 0.08, "Vzz_axis": "at 43° to its shortest bond (to I)", "contact_hyperfine_field_T": null, "spin_moment_in_atomic_sphere_μB": 3.52}}, "mean_isomer_shift_mm_per_s": 0.51}, "structure": {"cell": {"a": 7.23, "b": 7.24, "c": 11.053, "alpha": 89.95, "beta": 71.25, "gamma": 60.18}, "sites": [["Cs", "1a", 0, 0, 0], ["Mg", "1a", 0.9851, 0.5068, 0.5292], ["Fe", "1a", 0.4894, 0.7553, 0.2675], ["Fe", "1a", 0.5023, 0.2459, 0.7549], ["I", "1a", 0.0996, 0.7789, 0.3418], ["I", "1a", 0.2112, 0.5738, 0.673], ["I", "1a", 0.3237, 0.3378, 0.0077], ["I", "1a", 0.4406, 0.1205, 0.3414], ["I", "1a", 0.5503, 0.8747, 0.6709], ["I", "1a", 0.6501, 0.6758, 0.0209], ["I", "1a", 0.782, 0.4381, 0.341], ["I", "1a", 0.9069, 0.2149, 0.6738]], "relaxed_in": "r²SCAN+U+rVV10 (U = 2.5 eV on Fe)", "starting_structure": "a calculated one from the Alexandria database"}, "ground_state": {"method": "r²SCAN+U+rVV10", "program": "dft", "energy_above_hull_meV_per_atom": 68, "magnetic_order": "antiferromagnetic"}, "notes_on_the_results": {"notes": ["At Fe1 the calculation gives a contact hyperfine field of −11.0 T.", "At Fe2 the calculation gives a contact hyperfine field of −10.2 T.", "By Löwdin's projections, Fe1's d orbitals hold 6.28 electrons, and dxy + dx²−y² − (dxz + dyz)/2 − dz² is +0.12, with z along the axis of Vzz; Fe2's d orbitals hold 6.38 electrons, and dxy + dx²−y² − (dxz + dyz)/2 − dz² is +0.66, with z along the axis of Vzz. These counts move charge from anions to cations, so they compare only between sites with like neighbours, and to about 0.03 electron. A positive imbalance makes Vzz more positive, but uneven p orbitals, which aren't counted, often outweigh it.", "By the DFT code in r²SCAN+rVV10 the crystal is a metal, with moments of up to 3.66 μB, so these values are of another state than the DFT code's in r²SCAN+U+rVV10.", "The remaining notes are on the crystal's structure and ground state.", "The crystal's relaxation began in space group R-3 with 12 atoms in the primitive cell, and didn't keep that symmetry.", "The electrons with a U may settle in several states, and this is the lowest that a search found in this cell.", "The ground state's band edges weren't searched for again with spin–orbit coupling, so its gap with that may be too wide."]}, "run_times": {"this_property": ["r²SCAN+rVV10 single point, 3 runs (24 atoms, spin-polarised): from 5.9 min (12 k-points) to 42 min (96 k-points) on 16 vCPUs, summing to 63 min.", "r²SCAN+rVV10 single point with electric field gradients (24 atoms, 210 k-points, spin-polarised): 19 min on 32 vCPUs (AMD EPYC).", "r²SCAN+rVV10 single point with electric field gradients (24 atoms, 96 k-points, spin-polarised): 16 min on 16 vCPUs (AMD EPYC).", "Together these used 31 vCPU-hours."]}}